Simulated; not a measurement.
{"material": "amorphous Zr₈₁Ta₁₉ oxide", "family": "amorphous high-κ oxides", "design": {"base": "Zr", "second": "Ta", "second_percent": 19, "third": null, "third_percent": 0, "fourth": null, "fourth_percent": 0, "nitrogen": 0}, "nominal_atomic_percent": {"O": 67.69, "Ta": 6.14, "Zr": 26.17}, "method": "One cell of this glass, which learned potentials quenched from the melt and DFT then relaxed. One cell's values scatter about the glass's. Springs kept the hot anions from pairing. So fast a quench leaves more disorder than a real glass has, and the composition may really crystallise or unmix. VASP then calculated the cells in r²SCAN+rVV10 at one k-point, without spin. A cell counts as relaxed if no force is over 0.15 eV/Å. A learned potential proposes how the ions follow a strain or a field, and directions in which it slides are pinned. That can leave one cell's modulus a fifth too high. The moduli are Voigt's averages, an upper bound. Neighbours are counted within 1.32 times the cation's usual distance to its three nearest anions, and their means are over the cations. The mean bond length averages each kind of bond's median. The formation energy is from the elements' crystals and molecules, whose runs had their own cutoff and k-meshes, with no correction. The electrons' responses are plain r²SCAN's. The spectrum is of independent electrons on a finer mesh, with the empty bands raised by HSE06's shift. Tauc's line is fitted where α is 30,000 to 200,000 per cm, and no gap is given where it ends well below the cells' lowest transitions. The index is at 633 nm, from ε∞ in a finite field, with that spectrum's dispersion.", "check_against_measurements": {"summary": "Against measurements on dense films and bulk glasses of oxides and oxynitrides, this method's mean error, and its root-mean-square error in a change, were: density 1% low and 5% (45 cases); Young's modulus 18% low and 21% (29 cases); index 1% high and 3% (34 cases); dielectric constant κ 3% low and 37% (76 cases); Tauc gap 13% low and 23% (31 cases, and 1 with no value). Over amorphous materials of all sorts, they were 1% high and 2% for 50 bond lengths, and 1% high and 13% for 53 coordination numbers. No formation energy or thermal conductivity was compared.", "properties": {"density": {"bar": "met", "least_change_taken_as_resolved": "12%"}, "Young's modulus": {"bar": "missed, with an error in a change of 21% (23% among films), against a bar of 11% and 64% for predicting no change", "least_change_taken_as_resolved": "26%"}, "refractive index": {"bar": "missed, with an error in a change of 4.1% among films, against a bar of 3.5% and 19% for predicting no change", "least_change_taken_as_resolved": "7%"}, "dielectric constant κ": {"bar": "missed, with an error in a change of 37% (45% among films), against a bar of 15% and 90% for predicting no change", "least_change_taken_as_resolved": "57%"}, "Tauc gap": {"bar": "missed, with an error in a change of 23%, against a bar of 9% and 39% for predicting no change", "least_change_taken_as_resolved": "26%"}, "mean bond length": {"bar": "missed, with an error in a change of 2.7% among films, against a bar of 2% and 22% for predicting no change", "least_change_taken_as_resolved": "4%"}, "mean coordination number": {"bar": "missed, with an error in a change of 13% (15% among films), against a bar of 10% and 69% for predicting no change", "least_change_taken_as_resolved": "17%"}}}, "known_limit": "In the comparison with measurements, five of nine films with much La or Zr had a calculated κ of 1.6 to 1.8 times the measured one, though two of LaLuO₃ had a third too little. So a rise in κ that comes from adding either may not be real.", "atoms_in_the_cell": {"O": 67, "Ta": 6, "Zr": 26}, "density_g_per_cm3": 6.245, "youngs_modulus_gpa": 125.067, "mean_coordination": 6.5, "mean_bond_length_angstrom": 2.11, "formation_energy_ev_per_atom": -3.538, "bulk_modulus_gpa": 132.079, "shear_modulus_gpa": 46.591, "failures": [], "structure_from_the_learned_potential": {"cubic_cell_side_angstrom": 10.655, "positions_angstrom": {"O": [[9.746, 3.089, 6.283], [0.941, 2.974, 9.812], [4.638, 8.199, 7.33], [8.369, 5.581, 10.204], [9.304, 8.057, 0.075], [0.984, 4.271, 7.73], [9.744, 8.87, 5.82], [0.485, 8.687, 3.821], [2.281, 10.431, 3.822], [6.569, 3.209, 5.773], [0.902, 7.895, 1.143], [3.041, 6.484, 0.084], [7.031, 0.053, 4.782], [0.829, 0.382, 9.282], [0.956, 10.397, 1.242], [5.662, 7.055, 3.158], [5.74, 4.997, 0.752], [8.509, 2.768, 3.952], [2.628, 6.126, 8.152], [7.59, 5.256, 7.935], [4.458, 0.148, 8.214], [10.075, 0.766, 4.102], [4.787, 1.242, 5.589], [7.596, 7.949, 8.685], [1.398, 1.723, 5.38], [4.795, 1.354, 2.908], [3.177, 0.79, 10.35], [6.136, 3.0, 8.85], [3.454, 5.269, 2.269], [10.267, 8.475, 8.322], [7.681, 3.121, 0.166], [9.522, 6.171, 6.68], [6.506, 5.833, 5.565], [4.844, 9.147, 4.885], [2.902, 7.656, 3.346], [5.112, 2.131, 0.46], [5.418, 5.973, 8.826], [3.827, 6.138, 5.576], [2.297, 9.723, 6.56], [9.12, 2.387, 8.684], [3.595, 3.906, 6.668], [0.192, 6.266, 9.752], [7.299, 1.566, 2.174], [3.583, 3.452, 4.006], [3.489, 3.863, 10.093], [8.851, 5.268, 4.473], [6.341, 10.517, 10.377], [2.47, 1.764, 7.94], [8.713, 4.694, 1.936], [7.828, 7.092, 1.599], [3.573, 9.244, 1.556], [0.859, 4.866, 0.982], [7.201, 0.404, 7.685], [5.987, 4.037, 3.309], [9.817, 1.678, 0.796], [8.211, 7.616, 4.039], [2.519, 2.659, 1.884], [0.178, 6.169, 3.038], [2.327, 8.885, 9.351], [0.097, 3.094, 2.764], [8.841, 10.254, 9.668], [6.451, 9.535, 2.04], [1.136, 4.33, 4.919], [10.236, 0.431, 6.97], [5.361, 7.89, 0.041], [7.071, 8.724, 6.341], [1.419, 6.905, 5.774]], "Ta": [[6.742, 4.633, 9.837], [2.121, 5.145, 6.484], [10.443, 2.548, 4.567], [8.73, 2.757, 1.839], [2.561, 10.532, 8.335], [1.746, 9.05, 2.402]], "Zr": [[1.283, 1.673, 0.605], [4.199, 2.316, 9.196], [6.624, 1.84, 4.094], [1.752, 4.92, 9.757], [8.779, 9.662, 7.474], [3.198, 8.02, 5.349], [5.642, 10.26, 6.594], [7.731, 1.363, 9.558], [0.268, 2.216, 7.958], [0.508, 10.242, 5.275], [4.966, 4.408, 5.247], [6.349, 6.983, 7.252], [4.503, 3.511, 1.849], [0.233, 9.184, 10.138], [9.923, 6.292, 1.085], [4.947, 0.178, 1.121], [1.584, 4.658, 2.846], [3.879, 7.381, 9.216], [9.271, 6.647, 8.62], [7.315, 8.666, 0.202], [8.208, 4.434, 6.147], [4.234, 7.122, 1.708], [3.26, 1.487, 4.402], [6.665, 8.845, 3.915], [10.073, 7.017, 4.84], [7.366, 5.83, 3.094]]}}, "structure_relaxed_by_dft": {"cubic_cell_side_angstrom": 10.639, "positions_angstrom": {"O": [[9.731, 3.075, 6.272], [0.924, 2.977, 9.798], [4.625, 8.208, 7.333], [8.331, 5.589, 10.211], [9.28, 8.029, 0.042], [0.979, 4.273, 7.715], [9.719, 8.856, 5.809], [0.538, 8.653, 3.856], [2.28, 10.438, 3.787], [6.563, 3.202, 5.755], [0.876, 7.893, 1.148], [3.024, 6.485, 0.092], [7.02, 0.047, 4.776], [0.827, 0.388, 9.259], [0.958, 10.384, 1.236], [5.664, 7.024, 3.177], [5.722, 5.014, 0.768], [8.502, 2.728, 3.928], [2.646, 6.105, 8.144], [7.567, 5.254, 7.944], [4.453, 0.178, 8.21], [10.088, 0.759, 4.063], [4.777, 1.237, 5.571], [7.569, 7.945, 8.671], [1.385, 1.725, 5.39], [4.781, 1.359, 2.898], [3.152, 0.793, 10.324], [6.124, 3.012, 8.825], [3.455, 5.261, 2.27], [10.25, 8.453, 8.303], [7.653, 3.124, 0.162], [9.499, 6.156, 6.684], [6.523, 5.816, 5.56], [4.833, 9.134, 4.879], [2.912, 7.642, 3.333], [5.109, 2.116, 0.433], [5.401, 5.968, 8.821], [3.839, 6.135, 5.573], [2.291, 9.721, 6.544], [9.1, 2.408, 8.666], [3.605, 3.889, 6.655], [0.198, 6.261, 9.739], [7.265, 1.544, 2.153], [3.572, 3.461, 3.993], [3.487, 3.863, 10.075], [8.861, 5.212, 4.476], [6.344, 10.496, 10.362], [2.455, 1.773, 7.922], [8.714, 4.676, 1.941], [7.829, 7.093, 1.622], [3.574, 9.223, 1.546], [0.859, 4.86, 0.985], [7.19, 0.406, 7.675], [5.987, 4.024, 3.297], [9.788, 1.664, 0.779], [8.211, 7.576, 4.056], [2.521, 2.657, 1.872], [0.183, 6.165, 3.044], [2.306, 8.869, 9.335], [0.104, 3.089, 2.744], [8.849, 10.247, 9.641], [6.441, 9.506, 2.042], [1.132, 4.319, 4.915], [10.213, 0.43, 6.958], [5.35, 7.885, 0.037], [7.053, 8.702, 6.318], [1.427, 6.881, 5.784]], "Ta": [[6.714, 4.643, 9.818], [2.13, 5.136, 6.482], [10.426, 2.557, 4.549], [8.703, 2.746, 1.821], [2.552, 10.523, 8.339], [1.754, 9.044, 2.4]], "Zr": [[1.281, 1.67, 0.597], [4.197, 2.317, 9.163], [6.607, 1.829, 4.082], [1.748, 4.919, 9.746], [8.765, 9.645, 7.454], [3.186, 8.017, 5.337], [5.625, 10.256, 6.589], [7.725, 1.361, 9.545], [0.266, 2.225, 7.933], [0.503, 10.235, 5.267], [4.966, 4.412, 5.223], [6.332, 6.98, 7.237], [4.496, 3.502, 1.828], [0.223, 9.168, 10.122], [9.92, 6.293, 1.094], [4.951, 0.171, 1.13], [1.584, 4.654, 2.845], [3.867, 7.383, 9.214], [9.25, 6.637, 8.628], [7.302, 8.648, 0.202], [8.196, 4.422, 6.165], [4.248, 7.089, 1.711], [3.237, 1.5, 4.396], [6.666, 8.817, 3.921], [10.063, 6.996, 4.851], [7.372, 5.805, 3.105]]}}, "run_times": ["melt and quench on the learned potential PET-MAD-S 1.6 (with VASP's single points, to correct its pressure), 6 runs (99 atoms): 3,419 to 7,706 s each on 4 vCPUs (AMD EPYC, Intel Xeon).", "r²SCAN+rVV10 relaxation in VASP, 6 runs (99 atoms): 344 to 1,109 s each on 16 vCPUs (AMD EPYC, Intel Xeon).", "r²SCAN response to a field in VASP, 4 runs (99 atoms): 1,008 to 2,442 s each on 16 vCPUs (AMD EPYC, Intel Xeon).", "r²SCAN+rVV10 force constants in VASP, 4 runs (99 atoms): 473 to 808 s each on 16 vCPUs (AMD EPYC, Intel Xeon).", "r²SCAN+rVV10 elastic constants in VASP, 6 runs (99 atoms): 885 to 1,201 s each on 16 vCPUs (AMD EPYC, Intel Xeon).", "HSE06 levels in VASP, 4 runs (99 atoms): 168 to 422 s each on 16 vCPUs (AMD EPYC, Intel Xeon).", "r²SCAN optical spectrum in VASP, 4 runs (99 atoms): 597 to 1,136 s each on 16 vCPUs (AMD EPYC, Intel Xeon)."]}